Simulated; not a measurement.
{"formula": "RhSbTe", "space_group": "P2_13", "property": "relaxed structure and formation energy", "method": {"name": "r²SCAN", "program": "dft", "known_error": "On compounds other than oxides and halides in our tests, it missed measured formation enthalpies by 0.06 eV per atom and volumes by 1.6% on average. Its competing phases and elements may have used any of our builds. Put on one zero, their energies agreed within 0.13 meV per atom in nine of ten, but about one magnetic run in fifty ended in another state."}, "notes": ["A learned potential took the relaxation's first steps, and DFT finished it. No distortion of lower symmetry was looked for, except any that an order of spins or orbitals brings, so the crystal may be unstable against one.", "The values with spin–orbit coupling rest on a further run, with no atom moved. All the others leave it out.", "The hull is built from a list of measured and predicted phases of these elements, in the same method. Most of those were relaxed by a learned potential and then loosely by DFT, which in a few left the potential's cell as it was.", "In our tests the cohesive energies of 22 transition metals missed by 0.4 eV per atom on average, and a compound carries its elements' errors in proportion.", "The formation energy is relative to fcc Rh, rhombohedral Sb and trigonal Te.", "The relaxed crystal is itself among the listed phases, one from the Materials Project."], "caution": "Some of these results are doubtful; see the notes after them.", "values": {"formation_energy_eV_per_atom": -0.555, "energy_above_hull_meV_per_atom": 0, "cohesive_energy_eV_per_atom": 3.97, "band_gap_eV": 0.53, "gap_is_direct": false, "least_direct_gap_eV": 0.78, "density_g_per_cm3": 8.73, "volume_Å3_per_atom": 22.34, "magnetic_order": "none", "formation_energy_with_spin_orbit_eV_per_atom": -0.546, "band_gap_with_spin_orbit_eV": 0.52, "least_direct_gap_with_spin_orbit_eV": 0.75, "dimensions_of_bonding": 3, "is_polar": false, "nearest_neighbours_Å": {"Rh–Sb": 2.66, "Rh–Te": 2.68}, "neighbours": {"Rh": "3 Sb at 2.66 Å and 3 Te at 2.68 Å", "Sb": "3 Rh at 2.66 Å and 1 Te at 2.82 Å [6 more Te at 3.59 to 3.60 Å]", "Te": "3 Rh at 2.68 Å and 1 Sb at 2.82 Å"}, "shortest_distances_of_other_pairs_Å": {"Sb–Sb": 3.95}, "lowest_mixture_of_other_formulas": [{"formula": "Rh2SbTe3", "space_group": "Pm", "share_of_atoms": 0.667, "formation_energy_eV_per_atom": -0.491, "structure_is_by_analogy": true}, {"formula": "RhSb2", "space_group": "P2_1/c", "share_of_atoms": 0.333, "formation_energy_eV_per_atom": -0.505, "structure_is_from": "the Materials Project"}], "energy_above_that_mixture_meV_per_atom": -59}, "measured": ["Measured on RhSbTe (pyrite type): density 8.96 g/cm³ (298 K, X-ray density)."], "structure": {"cell": {"a": 6.448}, "sites": [["Rh", "4a", 0.0021, 0.0021, 0.0021], ["Sb", "4a", 0.6266, 0.6266, 0.6266], ["Te", "4a", 0.3738, 0.3738, 0.3738]], "relaxed_in": "r²SCAN", "before_relaxation": {"source": "a calculated one from the Materials Project", "space_group": "P2_13", "cell": {"a": 6.447}, "sites": [["Rh", "4a", 0.0021, 0.0021, 0.0021], ["Sb", "4a", 0.6267, 0.6267, 0.6267], ["Te", "4a", 0.3739, 0.3739, 0.3739]]}}, "notes_on_the_results": {"notes": ["With a gap as narrow as this crystal's, r²SCAN can put the wrong valley lowest, as it does in Ge.", "Through its 3 Te, Rh shares corners with 6 Rh (Rh–Te–Rh 117°). That count leaves out Sb.", "Another structure of this formula, one from Alexandria in space group P2_1/c, lies 3 meV per atom below the crystal, which counts as a tie, and its volume is about 4% larger.", "No moments survive from a start with parallel spins.", "The band gap is indirect, from a point near k = (0.33, 0, 0.31) to a point near k = (0.08, 0.04, 0.02). The least direct gap lies at a point near k = (0.22, 0.05, 0). Here k is in the reciprocal axes of the conventional cell.", "Without spin–orbit coupling, a narrow gap in r²SCAN of a compound of Sb, Te, Hg or Tl can be too wide as well as too narrow."]}, "run_times": {"relaxation_and_ground_state": ["The learned potential PET-MAD, first guess at the structure, which DFT may not use (12 atoms): 19 s on 4 vCPUs (AMD EPYC).", "r²SCAN single point, 3 runs (12 atoms): from 10 s (54 k-points) to 18 s (128 k-points) on 4 vCPUs (AMD EPYC), summing to 41 s.", "r²SCAN relaxation (12 atoms, 5×5×5 k-mesh, 5 steps): 29 s on 4 vCPUs (AMD EPYC).", "r²SCAN single point with band energies, 5 runs (12 atoms, 5×5×5 k-mesh): from 16 s (bands at 10 k-points) to 30 s (bands at 36 k-points) on 4 vCPUs (AMD EPYC), summing to 1.8 min.", "r²SCAN+SOC single point with band energies, 2 runs (12 atoms, 54 k-points, bands at 13 k-points): 19 to 27 s each on 16 vCPUs (AMD EPYC).", "Together these used 26 vCPU-minutes."]}}